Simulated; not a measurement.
{"material": "amorphous SiO₂/largely crystalline HfO₂ with an oxide layer of 75% Ce and 25% Gd", "family": "dipole layers between amorphous silica and largely crystalline hafnia", "design": {"dopant": "Ce", "codopant": "Gd", "share": 25}, "added_cations_1e14_per_cm2": {"Ce": 5.44, "Gd": 1.81}, "method": "Learned potentials made this structure. NEP89 quenched the two films, and PET-MAD relaxed them, and then, with every mass set to 25 u, melted the middle of the stack at 5000 K, held it at 3200 K for 4.5 ps, cooled it to 1400 K in 9 ps and then to 100 K, and relaxed it. r²SCAN in VASP at 420 eV (PAW, Γ point, dipole correction) then relaxed it for up to 12 steps, towards 0.12 eV/Å. Atoms tagged 0 stayed where the potentials put them, and those tagged 2 moved as one body. A threshold shift is the vacuum step of a blank, which is the same stack with a layer of HfO₂, less this stack's. The learned potential is poor for open 4f shells, so it melted Y in place of Gd, and only the DFT relaxation tells the two apart. There Gd is trivalent, with its 4f electrons held in the core, so their levels are left out of the gap. Our DFT code has no PAW file of Eu, Gd or Yb with 4f in the core, so VASP calculated these cells. The undoped ones are our DFT code's.", "check_against_measurements": "This method missed its check: for six elements, differences between mean shifts were 0.32 V off, where 0.25 was allowed and predicting no change gives 0.44. That supports a large change's direction, and not its size. The other quantities are unchecked. No measured shift was compared for Ce. Measured with Gd alone, in other stacks: about −0.35 V from a cap of unknown dose, though +0.11 V without the gate's silicon overlayer (Caraveo-Frescas et al., Applied Physics Letters, 2012).", "limits": "There is no silicon channel, gate metal or fixed charge, and the layer was put at the interface by hand. The potentials have no explicit long-range electrostatics. PET-MAD's energies favour large dipoles more than r²SCAN's do, so it probably exaggerates differences between layers. The slab's free faces can set its gap. The melt's height is fixed by an assumed volume for each oxide, which the added thickness mostly repeats.", "note": "This is one small glass. Its step scatters from glass to glass by 0.6 to 1.2 V, depending on the layer, so only the mean of many is a prediction. A state's shares are of its weight inside VASP's PAW spheres, and another division would give other shares.", "zero_of_the_shifts": "The blank only adds HfO₂ to HfO₂, which should shift nothing, yet its vacuum step lies 0.26 ± 0.05 V from that of the stack with no layer, for an unknown cause. So the zero of these shifts is unsure by about that much, and those from the blank were mostly more negative than the measured ones.", "threshold_shift_of_all_cells_V": {"mean": -0.508, "standard_error": 0.065, "cells": 121, "mean_from_the_stack_with_no_layer": -0.233}, "r2SCAN": {"vacuum_step_hafnia_less_silica_eV": -1.575, "slab_gap_eV": 1.398, "highest_filled_state_shares": {"Si": 0.01, "O": 0.96, "Hf": 0.0, "Ce": 0.02, "Gd": 0.01}, "lowest_empty_state_shares": {"Si": 0.0, "O": 0.01, "Hf": 0.0, "Ce": 0.98, "Gd": 0.0}, "threshold_shift_V": -0.051, "largest_force_left_eV_per_angstrom": 1.374, "dopants": {"Ce": {"effective_coordination_number": 4.59, "oxygen_bond_angstrom": 2.204, "share_of_its_oxygens_on_Si": 0.48, "share_of_its_oxygens_on_Hf": 0.48}, "Gd": {"effective_coordination_number": 4.2, "oxygen_bond_angstrom": 2.208, "share_of_its_oxygens_on_Si": 0.78, "share_of_its_oxygens_on_Hf": 0.22}}, "Si_O_Si_bridges": 36, "oxygens_on_one_Si": 25, "O_O_bonds": 0}, "structure_from_the_learned_potentials": {"cell_angstrom": [10.5, 10.5, 30.0], "elements": "Si Si O O Si O O Si O Si Si Si O O O O Si Si O O O O Si O O O O O Si O Si O O O O O Si O Si O Si O O O O O O O O O Si O Si Si Si Si O Si O O O O O Si Si O O O O O O Si O O O O O O Hf O O O O O Hf O O Hf O Hf O O Hf O O O Hf Hf O Hf Hf O O Hf O O O O Hf Hf O Hf Hf Hf O O O O Hf O O O O O O O Hf O Hf Hf O O Hf O O O O Hf Hf Hf O Hf O O O O O O O O O Ce O Ce O Ce O O Ce Gd O O O Gd Ce O Ce", "tags": "10011110111001011101001010100101101010011100011111101000111000010011101011221221211222222111112112122221121222212121111222111111212221212121112211111111111111111111111", "positions_angstrom": [[6.311, 4.011, 19.929], [10.06, 7.42, 6.508], [2.42, 7.739, 7.647], [3.692, 8.078, 9.955], [10.34, 3.803, 10.934], [0.823, 3.507, 9.694], [6.4, 4.306, 10.701], [6.4, 3.985, 7.055], [5.64, 0.285, 10.906], [8.944, 1.388, 12.002], [3.863, 3.398, 13.791], [7.18, 6.887, 6.202], [9.618, 8.591, 7.56], [10.188, 2.421, 11.789], [2.889, 2.609, 8.571], [0.698, 9.586, 10.221], [0.916, 9.108, 16.345], [7.636, 4.859, 9.774], [6.654, 5.325, 6.112], [9.949, 9.248, 15.693], [2.307, 5.9, 5.851], [6.117, 7.909, 5.471], [5.87, 5.159, 12.004], [0.992, 3.598, 7.045], [3.998, 4.014, 10.246], [8.722, 7.001, 5.642], [9.461, 10.326, 12.088], [6.251, 1.048, 8.618], [8.091, 9.01, 7.925], [7.386, 10.303, 15.625], [3.432, 8.661, 8.497], [2.273, 6.81, 11.714], [8.146, 1.878, 13.32], [0.709, 1.144, 8.492], [2.334, 9.143, 15.553], [4.889, 4.062, 7.624], [0.851, 6.507, 12.408], [2.571, 5.163, 8.325], [4.986, 8.916, 6.096], [0.276, 5.114, 11.784], [1.629, 0.197, 9.495], [10.288, 7.783, 11.901], [0.806, 8.001, 5.604], [0.138, 6.085, 7.269], [6.625, 2.439, 6.474], [5.084, 9.044, 15.054], [8.01, 1.356, 10.655], [5.774, 5.323, 19.076], [1.383, 9.74, 12.858], [0.831, 6.571, 13.98], [3.712, 7.507, 11.475], [2.778, 10.134, 8.49], [0.26, 9.398, 11.791], [1.266, 2.675, 8.38], [3.678, 4.028, 8.691], [6.469, 0.862, 6.994], [7.781, 6.42, 10.044], [6.434, 9.717, 14.395], [4.732, 2.961, 15.122], [7.447, 4.266, 8.254], [7.717, 10.283, 6.938], [4.834, 8.659, 7.703], [3.55, 8.438, 5.41], [6.932, 0.375, 9.957], [1.484, 5.181, 7.099], [7.299, 7.582, 7.688], [8.927, 4.072, 10.282], [7.725, 9.502, 9.46], [2.434, 0.953, 10.672], [5.354, 0.035, 6.069], [3.952, 8.741, 12.482], [2.321, 7.546, 6.032], [7.163, 2.798, 19.159], [9.474, 1.014, 18.81], [3.641, 4.295, 24.539], [6.087, 7.789, 24.587], [7.629, 0.757, 20.845], [6.406, 6.037, 22.775], [7.523, 0.789, 23.055], [3.867, 6.641, 15.963], [3.686, 6.034, 22.579], [10.394, 4.733, 16.447], [2.709, 7.75, 20.959], [8.94, 9.537, 22.578], [7.524, 4.288, 23.061], [8.894, 7.79, 24.536], [3.64, 0.79, 24.53], [2.275, 7.786, 23.056], [6.082, 0.785, 24.58], [9.162, 5.851, 20.38], [4.872, 0.843, 20.49], [9.67, 3.987, 19.529], [8.998, 9.742, 20.415], [0.464, 6.312, 20.015], [8.888, 0.791, 24.531], [8.092, 7.837, 20.806], [8.984, 0.031, 16.934], [10.188, 6.037, 24.164], [2.654, 4.31, 14.202], [2.275, 4.288, 23.061], [4.94, 9.535, 24.158], [6.405, 2.539, 22.772], [1.16, 9.538, 22.777], [5.018, 5.374, 17.045], [0.726, 10.428, 17.349], [6.085, 4.284, 24.59], [5.502, 9.453, 18.916], [8.934, 2.542, 22.578], [4.937, 6.036, 24.166], [2.272, 0.789, 23.059], [3.685, 2.545, 22.58], [1.608, 7.603, 19.169], [7.526, 7.787, 23.06], [3.457, 2.536, 20.422], [1.156, 6.037, 22.769], [8.065, 9.385, 18.505], [3.287, 4.342, 17.027], [2.762, 9.482, 18.921], [8.999, 2.313, 20.399], [8.892, 4.295, 24.536], [3.688, 9.535, 22.574], [1.155, 2.538, 22.769], [2.467, 0.689, 20.962], [10.326, 0.883, 20.993], [5.041, 0.791, 17.077], [2.598, 4.352, 20.9], [1.103, 0.458, 19.374], [6.693, 4.385, 16.432], [10.187, 9.536, 24.166], [4.034, 5.9, 20.507], [0.837, 7.785, 24.586], [0.831, 0.789, 24.588], [4.937, 2.538, 24.165], [5.292, 7.598, 20.545], [0.835, 4.285, 24.587], [5.911, 7.265, 17.341], [3.644, 7.788, 24.529], [4.078, 9.403, 20.482], [10.186, 2.538, 24.163], [6.781, 7.749, 19.064], [7.594, 4.394, 20.94], [5.919, 1.038, 18.83], [6.411, 9.536, 22.767], [8.934, 6.039, 22.578], [2.54, 1.222, 15.252], [5.052, 4.005, 12.826], [4.693, 2.707, 18.773], [5.062, 3.985, 20.947], [5.709, 0.617, 13.88], [7.121, 5.738, 12.81], [2.085, 2.142, 18.876], [4.273, 1.994, 10.879], [4.913, 6.425, 11.606], [6.828, 2.149, 14.965], [8.255, 6.261, 18.675], [3.23, 10.307, 13.719], [0.249, 9.062, 19.767], [1.14, 7.692, 17.177], [8.769, 4.236, 17.321], [1.813, 5.684, 15.635], [3.338, 6.535, 18.728], [3.474, 2.069, 12.897], [8.481, 1.991, 16.492], [7.96, 7.459, 11.918], [3.268, 2.223, 16.85], [7.166, 8.856, 13.306], [4.176, 8.589, 16.861]]}, "structure_after_r2SCAN": {"cell_angstrom": [10.5, 10.5, 30.0], "elements": "Si Si O O Si O O Si O Si Si Si O O O O Si Si O O O O Si O O O O O Si O Si O O O O O Si O Si O Si O O O O O O O O O Si O Si Si Si Si O Si O O O O O Si Si O O O O O O Si O O O O O O Hf O O O O O Hf O O Hf O Hf O O Hf O O O Hf Hf O Hf Hf O O Hf O O O O Hf Hf O Hf Hf Hf O O O O Hf O O O O O O O Hf O Hf Hf O O Hf O O O O Hf Hf Hf O Hf O O O O O O O O O Ce O Ce O Ce O O Ce Gd O O O Gd Ce O Ce", "tags": "10011110111001011101001010100101101010011100011111101000111000010011101011221221211222222111112112122221121222212121111222111111212221212121112211111111111111111111111", "positions_angstrom": [[6.137, 3.048, 19.853], [10.06, 7.42, 6.508], [2.42, 7.739, 7.647], [3.692, 8.02, 9.944], [10.346, 3.73, 10.943], [0.833, 3.501, 9.699], [6.422, 4.108, 10.721], [6.4, 3.985, 7.055], [5.667, 0.277, 10.93], [9.019, 1.25, 11.979], [4.019, 3.036, 13.899], [7.18, 6.887, 6.202], [9.618, 8.591, 7.56], [10.22, 2.333, 11.78], [2.889, 2.609, 8.571], [0.752, 9.51, 10.223], [0.998, 8.54, 16.442], [7.62, 4.762, 9.801], [6.654, 5.325, 6.112], [9.993, 8.675, 15.847], [2.307, 5.9, 5.851], [6.117, 7.909, 5.471], [5.843, 4.954, 12.011], [0.992, 3.598, 7.045], [4.011, 3.99, 10.246], [8.722, 7.001, 5.642], [9.558, 10.204, 12.101], [6.251, 1.048, 8.618], [8.091, 9.01, 7.925], [7.42, 9.847, 15.924], [3.432, 8.661, 8.497], [2.359, 6.637, 11.714], [8.198, 1.67, 13.308], [0.709, 1.144, 8.492], [2.411, 8.653, 15.642], [4.889, 4.062, 7.624], [0.96, 6.366, 12.459], [2.571, 5.163, 8.325], [4.986, 8.916, 6.096], [0.268, 5.026, 11.826], [1.613, 0.182, 9.491], [10.424, 7.662, 11.993], [0.806, 8.001, 5.604], [0.138, 6.085, 7.269], [6.625, 2.439, 6.474], [5.162, 8.538, 15.213], [8.074, 1.269, 10.648], [5.74, 4.438, 19.012], [1.526, 9.601, 12.836], [1.012, 6.292, 14.04], [3.786, 7.348, 11.422], [2.778, 10.134, 8.49], [0.367, 9.28, 11.806], [1.266, 2.675, 8.38], [3.678, 4.028, 8.691], [6.469, 0.862, 6.994], [7.711, 6.318, 10.138], [6.503, 9.298, 14.663], [4.981, 2.785, 15.225], [7.447, 4.266, 8.254], [7.717, 10.283, 6.938], [4.834, 8.659, 7.703], [3.55, 8.438, 5.41], [6.94, 0.349, 9.95], [1.484, 5.181, 7.099], [7.299, 7.582, 7.688], [8.931, 4.005, 10.303], [7.714, 9.487, 9.445], [2.355, 1.004, 10.669], [5.354, 0.035, 6.069], [4.111, 8.523, 12.474], [2.321, 7.546, 6.032], [7.3, 1.921, 19.161], [9.569, 0.463, 18.875], [3.568, 3.458, 24.653], [6.014, 6.952, 24.7], [7.584, -0.062, 20.937], [6.333, 5.2, 22.888], [7.45, -0.048, 23.168], [4.011, 5.985, 16.016], [3.613, 5.197, 22.692], [10.692, 4.088, 16.711], [2.621, 6.952, 21.09], [8.867, 8.7, 22.691], [7.451, 3.452, 23.174], [8.821, 6.953, 24.649], [3.567, -0.047, 24.643], [2.202, 6.95, 23.17], [6.009, -0.052, 24.693], [9.085, 5.025, 20.558], [4.834, -0.04, 20.636], [9.738, 3.228, 19.777], [9.002, 8.937, 20.58], [0.306, 5.686, 20.107], [8.815, -0.046, 24.645], [8.043, 7.034, 20.939], [9.098, -0.519, 17.092], [10.115, 5.2, 24.277], [2.7, 3.795, 14.307], [2.202, 3.452, 23.174], [4.867, 8.698, 24.272], [6.332, 1.702, 22.886], [1.087, 8.701, 22.89], [5.266, 4.668, 16.937], [0.819, 9.837, 17.468], [6.012, 3.447, 24.704], [5.471, 8.573, 19.105], [8.861, 1.706, 22.692], [4.864, 5.199, 24.28], [2.199, -0.048, 23.172], [3.612, 1.708, 22.694], [1.569, 6.878, 19.269], [7.454, 6.95, 23.174], [3.5, 1.744, 20.615], [1.083, 5.2, 22.883], [7.991, 8.784, 18.708], [3.569, 3.691, 17.268], [2.753, 8.716, 19.082], [8.93, 1.568, 20.538], [8.819, 3.458, 24.65], [3.615, 8.698, 22.688], [1.082, 1.701, 22.883], [2.407, -0.07, 21.114], [10.24, 0.064, 21.103], [4.944, -0.015, 17.423], [2.534, 3.502, 21.032], [1.104, -0.243, 19.51], [7.058, 3.696, 16.491], [10.114, 8.7, 24.279], [3.952, 5.076, 20.592], [0.764, 6.948, 24.7], [0.758, -0.048, 24.701], [4.864, 1.701, 24.279], [5.25, 6.706, 20.655], [0.762, 3.448, 24.7], [5.984, 6.541, 17.448], [3.571, 6.951, 24.642], [4.032, 8.537, 20.63], [10.113, 1.701, 24.277], [6.776, 6.944, 19.219], [7.488, 3.456, 20.998], [6.035, 0.074, 19.095], [6.338, 8.699, 22.88], [8.861, 5.202, 22.691], [2.72, 0.845, 15.357], [4.968, 3.812, 12.791], [4.99, 1.991, 19.136], [5.026, 3.298, 21.09], [5.815, 0.222, 14.177], [7.066, 5.479, 12.907], [2.263, 1.363, 19.01], [4.235, 1.932, 10.872], [4.959, 6.24, 11.538], [7.066, 1.771, 15.075], [8.228, 5.446, 18.838], [3.38, 9.935, 13.864], [0.204, 8.384, 19.754], [1.25, 7.109, 17.239], [9.048, 3.488, 17.539], [1.879, 5.2, 15.699], [3.224, 5.801, 18.87], [3.776, 1.657, 13.025], [8.827, 1.432, 16.451], [8.087, 7.176, 12.101], [3.429, 1.618, 17.07], [7.291, 8.542, 13.531], [4.211, 7.926, 16.99]]}, "run_times": ["melt and quench of 2 cells with the learned potential PET-MAD, 64 runs (167 atoms): 2,707 to 6,148 s each on 4 vCPUs (AMD EPYC, Intel Xeon).", "r²SCAN relaxation in VASP, 127 runs (167 atoms): 1,610 to 22,745 s each on 16 vCPUs (AMD EPYC, Intel Xeon).", "HSE06 single point in VASP, 4 runs (167 atoms): 1,684 to 2,945 s each on 16 vCPUs (AMD EPYC, Intel Xeon).", "r²SCAN relaxation in VASP, with no result as it passed its time limit: 24,004 s on 16 vCPUs (Intel Xeon)."]}